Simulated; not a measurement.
{"formula": "C5H7N3O2", "space_group": "P-1", "property": "relaxed structure and formation energy", "method": {"name": "r²SCAN+rVV10", "program": "dft", "known_error": "On molecular and organic crystals with hydrogen in our tests, none with a Hubbard U, it put 14 formation energies 0.1 eV per atom below their measured enthalpies, and made volumes 5% too small, on average. Its competing phases and elements may have used any of our builds. Put on one zero, their energies agreed within 0.13 meV per atom in nine of ten, but about one magnetic run in fifty ended in another state."}, "notes": ["The hull is built from a list of measured and predicted phases of these elements, in the same method. Most of those were relaxed by a learned potential and then loosely by DFT, which in a few left the potential's cell as it was.", "The formation energy leaves out zero-point energy, which matters with so much hydrogen.", "The cohesive energy is relative to free atoms, and not to free molecules.", "An organic compound can lie far above the hull and still keep, since its bonds change only over high barriers.", "The groups are judged by their atoms' distances, and leave out bonds to metals.", "A label such as C1 counts that element's sites, in the structure's order.", "The formation energy is relative to graphite, H₂ molecules, O₂ molecules and N₂ molecules.", "Our list of phases has no other structure of this formula, so none was compared.", "In a crystal of molecules, the gap in r²SCAN+rVV10 was typically 35 to 45% narrower than by G₀W₀ in our tests."], "structure": {"cell": {"a": 5.631, "b": 6.808, "c": 8.543, "alpha": 69.13, "beta": 86.45, "gamma": 74.84}, "sites": [["C", "2i", -0.0056, 0.2557, 0.1838], ["C", "2i", 0.0375, 0.2542, 0.351], ["C", "2i", 0.2589, 0.2399, 0.4214], ["C", "2i", 0.2896, 0.7272, 0.0122], ["C", "2i", 0.3646, 0.219, 0.7098], ["H", "2i", 0.1919, 0.8812, 0.0251], ["H", "2i", 0.2317, 0.5947, 0.1078], ["H", "2i", 0.2494, 0.2364, 0.8135], ["H", "2i", 0.442, 0.2368, 0.3745], ["H", "2i", 0.4868, 0.7041, 0.0187], ["H", "2i", 0.4582, 0.3489, 0.6637], ["H", "2i", 0.5005, 0.0621, 0.7501], ["O", "2i", 0.1569, 0.2431, 0.0842], ["O", "2i", 0.2398, 0.7294, 0.8474], ["N", "2i", 0.0376, 0.7557, 0.3955], ["N", "2i", 0.1382, 0.7433, 0.5327], ["N", "2i", 0.2039, 0.2339, 0.5774]], "relaxed_in": "r²SCAN+rVV10", "before_relaxation": {"source": "a measured one from the Crystallography Open Database", "space_group": "P-1", "cell": {"a": 5.697, "b": 7.131, "c": 8.682, "alpha": 71.05, "beta": 86.87, "gamma": 76.53}, "sites": [["C", "2i", 0.0106, 0.2486, 0.1793], ["C", "2i", 0.0521, 0.2492, 0.3434], ["C", "2i", 0.2651, 0.2415, 0.4131], ["C", "2i", 0.2743, 0.7324, 0.0148], ["C", "2i", 0.3687, 0.2325, 0.6941], ["H", "2i", 0.1827, 0.8542, 0.0331], ["H", "2i", 0.2325, 0.6159, 0.0938], ["H", "2i", 0.2746, 0.2423, 0.7875], ["H", "2i", 0.4152, 0.2386, 0.365], ["H", "2i", 0.4435, 0.7246, 0.0251], ["H", "2i", 0.4468, 0.3444, 0.6567], ["H", "2i", 0.4885, 0.1066, 0.7234], ["O", "2i", 0.1694, 0.2352, 0.0832], ["O", "2i", 0.2203, 0.7361, 0.8525], ["N", "2i", 0.026, 0.7522, 0.4103], ["N", "2i", 0.1243, 0.7466, 0.5447], ["N", "2i", 0.2108, 0.239, 0.5644]]}}, "values": {"formation_energy_eV_per_atom": -0.226, "energy_above_hull_meV_per_atom": 281, "cohesive_energy_eV_per_atom": 4.64, "band_gap_eV": 4.27, "gap_is_direct": false, "least_direct_gap_eV": 4.39, "density_g_per_cm3": 1.59, "volume_Å3_per_atom": 8.68, "magnetic_order": "none", "covalent_groups_of_non_metals_per_formula_unit": {"C5H7N3O2": 1}, "dimensions_of_bonding": 0, "is_polar": false, "nearest_neighbours_Å": {"C–H": 1.08, "C–O": 1.22, "N–N": 1.3, "C–N": 1.34}, "neighbours": {"C1": "2 O at 1.22 and 1.33 Å and 1 C at 1.46 Å", "C2": "1 N at 1.36 Å and 2 C at 1.38 and 1.46 Å", "C3": "1 H at 1.08 Å, 1 N at 1.34 Å and 1 C at 1.38 Å (N–C–C 104°)", "C4": "3 H (1 at 1.08 and 2 at 1.09 Å) and 1 O at 1.45 Å", "C5": "3 H at 1.09 Å and 1 N at 1.45 Å", "H1, H2, H3, H4, H5, H6 and H7": "1 C at 1.08 to 1.09 Å", "O1": "1 C at 1.22 Å", "O2": "2 C at 1.33 and 1.45 Å (115° apart)", "N1": "2 N at 1.30 and 1.35 Å (108° apart)", "N2": "1 N at 1.30 Å and 1 C at 1.36 Å (N–N–C 109°)", "N3": "2 C at 1.34 and 1.45 Å and 1 N at 1.35 Å"}, "lowest_mixture_of_other_formulas": [{"formula": "NH4CH2O2N", "space_group": "Ibam", "share_of_atoms": 0.647, "formation_energy_eV_per_atom": -0.731, "structure_is_from": "the Materials Project"}, {"formula": "C", "share_of_atoms": 0.206}, {"formula": "C3H6N6", "space_group": "P2_1/c", "share_of_atoms": 0.147, "formation_energy_eV_per_atom": -0.23}], "energy_above_that_mixture_meV_per_atom": 281}, "measured": ["Measured at an unlisted temperature: a = 5.697 Å, b = 7.131 Å, c = 8.682 Å, α = 71.05°, β = 86.87° and γ = 76.53° (Khan et al., Acta Crystallographica E, 2010; COD 2226342). The relaxed volume is 9.0% smaller. In the measured cell, the relaxed fractional coordinates put every atom but H within 0.15 Å of its measured place, and every H within 0.33 Å. A measured place of H is often rough, above all where it was found with X-rays, which hardly see H and put it too near the atom that it is bonded to.", "Measured: volume 9.54 Å³/atom (293 K, diffraction)."], "notes_on_the_results": {"notes": ["DFT reaches this structure both by itself and after a learned potential has taken the relaxation's first steps. No distortion of lower symmetry was looked for, except any that an order of spins or orbitals brings, so the crystal may be unstable against one.", "Its volume ends 9% smaller than in the measured structure from which it began. The calculation leaves out thermal and zero-point expansion.", "The strongest bonds, judged by their lengths, form separate C₅H₇O₂N₃ groups, and the shortest contact between those is H–O at 2.20 Å. Between atoms other than H it is C–N at 3.17 Å.", "The relaxed crystal is itself among the listed phases, and the Materials Project or the COD lists a sample in its space group.", "No moments survive from a start with parallel spins.", "The band gap is indirect, from the zone-boundary point k = (0.5, 0, −0.5) to the zone-boundary point k = (0, 0, 0.5). The least direct gap lies at the zone-boundary point k = (0, 0, 0.5). Here k is in the reciprocal axes of the conventional cell."]}, "run_times": {"relaxation_and_ground_state": ["The learned potential PET-MAD, first guess at the structure, which DFT may not use (34 atoms): 25 s on 4 vCPUs (AMD EPYC).", "r²SCAN+rVV10 single point, 2 runs (34 atoms, 36 k-points, spin-polarised): 7 to 10 s each on 16 vCPUs (AMD EPYC).", "r²SCAN+rVV10 relaxation, 5 runs (34 atoms): from 7 s (24 k-points, 3 steps) to 23 s (36 k-points, 14 steps) on 16 vCPUs (AMD EPYC), summing to 68 s.", "r²SCAN+rVV10 single point with band energies, 2 runs (34 atoms, 36 k-points): 8 s (bands at 30 k-points) and 12 s (bands at 141 k-points) on 16 vCPUs (AMD EPYC).", "Together these used 30 vCPU-minutes."]}}